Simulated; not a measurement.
{"formula": "Na5InS4", "space_group": "P2_1/m", "property": "phonon spectrum", "method": {"name": "harmonic phonons by finite displacements in r²SCAN", "program": "The DFT code for the forces and phonopy 4.13 for the interpolation, with our own scripts for the force constants and sums", "known_error": "In our tests of r²SCAN on insulators without moments, the highest optical frequency at Γ, without any longitudinal shift, was typically 1.3% from the measured one (91 crystals) and the entropy at 298 K 1.2% (62), with nine in ten within about 6 and 4%, but one soft polar mode was 30% too low."}, "notes": ["The force constants are from frozen waves at 8 distinct wavevectors, on a superlattice that is at least 13 Å across.", "The LO–TO splitting is from Born charges and ε∞ found by perturbation theory with r²SCAN.", "The optical frequencies at Γ are without the shift of the longitudinal modes.", "The sums over the modes are given whether or not the crystal survives to each temperature, and leave out anharmonicity and thermal expansion.", "An instability between the calculated wavevectors could be missed, as could a weak one to a uniform strain.", "The Debye temperature is that of a Debye spectrum with the same mean frequency, and can lie far from the usual one, which rests on the sound waves.", "The dispersion's lines are in the reciprocal axes of the conventional cell, and run from Γ up to the wave that doubles the primitive cell. A point with * is interpolated, which is least sure for the lowest branches, and can make a real mode imaginary. At ζ = 0 the longitudinal modes have their shift for that direction.", "Wavevectors q are in the reciprocal axes of the conventional cell.", "The remaining notes are on the crystal's structure and ground state.", "The gap in r²SCAN is typically 20 to 30% too narrow, by our tests."], "values": {"has_imaginary_modes": false, "highest_frequency_cm-1": 342, "optical_frequencies_at_gamma_cm-1": [56, 65, 67, 78, 85, 90, 95, 102, 106, 108, 109, 111, 112, 118, 119, 123, 128, 131, 133, 137, 141, 144, 154, 156, 156, 156, 158, 163, 164, 167, 174, 181, 182, 190, 197, 202, 210, 211, 211, 218, 224, 230, 234, 240, 244, 247, 248, 253, 257, 273, 284, 287, 292, 292, 304, 308, 314], "highest_longitudinal_frequency_at_gamma_cm-1": 342, "frequencies_at_zone_boundary_cm-1": {"q = (0, 0, 1/2)": [28, 51, 51, 52, 60, 70, 77, 81, 87, 91, 101, 102, 106, 114, 116, 117, 121, 123, 124, 126, 130, 131, 131, 138, 145, 148, 149, 149, 150, 163, 164, 165, 170, 175, 176, 186, 189, 190, 197, 208, 219, 223, 224, 225, 232, 234, 245, 245, 246, 247, 263, 265, 271, 287, 289, 291, 296, 305, 320, 338], "q = (0, 1/2, 0)": [36, 36, 53, 53, 67, 67, 76, 76, 97, 97, 103, 103, 107, 107, 118, 118, 124, 124, 130, 130, 131, 131, 136, 136, 148, 148, 156, 156, 157, 157, 166, 166, 168, 168, 188, 188, 190, 190, 196, 196, 210, 210, 222, 222, 231, 231, 247, 247, 248, 248, 263, 263, 285, 285, 293, 293, 309, 309, 320, 320], "q = (1/2, 1/2, 0)": [38, 38, 62, 62, 64, 64, 71, 71, 88, 88, 91, 91, 107, 107, 117, 117, 121, 121, 129, 129, 133, 133, 140, 140, 147, 147, 152, 152, 159, 159, 168, 168, 171, 171, 174, 174, 196, 196, 208, 208, 218, 218, 227, 227, 232, 232, 247, 247, 251, 251, 259, 259, 284, 284, 293, 293, 309, 309, 313, 313], "q = (0, 1/2, 1/2)": [42, 42, 64, 64, 72, 72, 80, 80, 93, 93, 102, 102, 104, 104, 110, 110, 126, 126, 132, 132, 134, 134, 142, 142, 145, 145, 150, 150, 155, 155, 163, 163, 169, 169, 176, 176, 186, 186, 194, 194, 216, 216, 231, 231, 234, 234, 243, 243, 248, 248, 261, 261, 282, 282, 293, 293, 307, 307, 325, 325], "q = (1/2, 0, 1/2)": [42, 43, 44, 57, 58, 59, 69, 82, 83, 84, 90, 91, 104, 109, 112, 117, 120, 125, 128, 133, 134, 137, 140, 140, 145, 145, 147, 148, 157, 157, 159, 165, 167, 171, 173, 189, 196, 196, 202, 213, 216, 218, 230, 235, 238, 241, 244, 244, 246, 247, 251, 262, 274, 288, 288, 300, 305, 309, 316, 321], "q = (1/2, 1/2, 1/2)": [44, 44, 48, 48, 68, 68, 75, 75, 91, 91, 95, 95, 107, 107, 111, 111, 126, 126, 131, 131, 133, 133, 141, 141, 146, 146, 148, 148, 159, 159, 165, 165, 171, 171, 178, 178, 187, 187, 193, 193, 221, 221, 233, 233, 237, 237, 241, 241, 252, 252, 258, 258, 283, 283, 302, 302, 304, 304, 318, 318], "q = (1/2, 0, 0)": [51, 51, 53, 56, 56, 59, 64, 70, 70, 87, 92, 101, 102, 103, 108, 118, 120, 124, 126, 126, 135, 136, 138, 139, 145, 148, 152, 153, 154, 157, 159, 167, 172, 183, 187, 189, 201, 203, 206, 211, 212, 221, 225, 236, 237, 240, 244, 245, 247, 249, 254, 254, 274, 287, 290, 292, 303, 308, 310, 318]}, "dispersion_cm-1": {"(ζ, 0, 0)": {"ζ = 0": [0, 0, 0, 56, 65, 67, 78, 90, 94, 95, 104, 106, 109, 111, 111, 112, 119, 119, 123, 128, 131, 133, 138, 141, 144, 154, 156, 156, 156, 161, 163, 164, 171, 181, 182, 187, 194, 202, 204, 210, 211, 218, 224, 230, 232, 240, 244, 245, 247, 248, 254, 257, 273, 284, 287, 292, 302, 308, 308, 325], "ζ = 1/4*": [30, 32, 41, 54, 67, 68, 70, 81, 81, 88, 91, 98, 106, 110, 111, 117, 122, 123, 124, 129, 132, 133, 138, 141, 142, 148, 155, 155, 157, 158, 162, 169, 169, 182, 183, 188, 198, 202, 204, 210, 212, 219, 225, 232, 234, 242, 244, 244, 247, 248, 254, 255, 273, 287, 287, 293, 303, 307, 308, 323], "ζ = 1/2": [51, 51, 53, 56, 56, 59, 64, 70, 70, 87, 92, 101, 102, 103, 108, 118, 120, 124, 126, 126, 135, 136, 138, 139, 145, 148, 152, 153, 154, 157, 159, 167, 172, 183, 187, 189, 201, 203, 206, 211, 212, 221, 225, 236, 237, 240, 244, 245, 247, 249, 254, 254, 274, 287, 290, 292, 303, 308, 310, 318]}, "(0, ζ, 0)": {"ζ = 0": [0, 0, 0, 56, 67, 69, 78, 85, 90, 95, 102, 106, 109, 109, 112, 114, 119, 119, 124, 128, 133, 134, 137, 141, 144, 154, 156, 156, 158, 158, 163, 166, 167, 174, 181, 182, 190, 197, 203, 211, 211, 214, 218, 224, 230, 234, 240, 244, 247, 253, 257, 263, 284, 287, 292, 292, 304, 308, 314, 328], "ζ = 1/4*": [17, 27, 41, 56, 63, 72, 73, 81, 90, 99, 103, 104, 107, 108, 117, 118, 119, 124, 125, 127, 133, 136, 136, 142, 143, 144, 152, 154, 159, 161, 164, 168, 169, 172, 182, 185, 191, 196, 198, 205, 207, 213, 220, 224, 229, 232, 244, 246, 247, 250, 260, 263, 284, 286, 292, 293, 308, 309, 314, 326], "ζ = 1/2": [36, 36, 53, 53, 67, 67, 76, 76, 97, 97, 103, 103, 107, 107, 118, 118, 124, 124, 130, 130, 131, 131, 136, 136, 148, 148, 156, 156, 157, 157, 166, 166, 168, 168, 188, 188, 190, 190, 196, 196, 210, 210, 222, 222, 231, 231, 247, 247, 248, 248, 263, 263, 285, 285, 293, 293, 309, 309, 320, 320]}, "(0, 0, ζ)": {"ζ = 0": [0, 0, 0, 56, 65, 67, 78, 86, 90, 95, 102, 106, 109, 111, 111, 112, 119, 123, 126, 128, 131, 133, 138, 141, 144, 154, 156, 156, 156, 162, 163, 164, 168, 175, 181, 182, 190, 197, 202, 210, 211, 212, 218, 224, 230, 240, 244, 247, 247, 248, 257, 272, 273, 284, 287, 292, 293, 308, 312, 342], "ζ = 1/4*": [19, 26, 45, 54, 67, 67, 73, 87, 88, 93, 102, 103, 109, 112, 113, 113, 117, 122, 125, 125, 129, 137, 141, 142, 145, 145, 149, 152, 156, 160, 165, 166, 171, 174, 180, 183, 183, 197, 202, 208, 213, 219, 221, 222, 231, 237, 244, 246, 247, 252, 255, 270, 272, 286, 288, 291, 294, 306, 316, 340], "ζ = 1/2": [28, 51, 51, 52, 60, 70, 77, 81, 87, 91, 101, 102, 106, 114, 116, 117, 121, 123, 124, 126, 130, 131, 131, 138, 145, 148, 149, 149, 150, 163, 164, 165, 170, 175, 176, 186, 189, 190, 197, 208, 219, 223, 224, 225, 232, 234, 245, 245, 246, 247, 263, 265, 271, 287, 289, 291, 296, 305, 320, 338]}}, "density_of_states": {"bin_width_cm-1": 20, "percent_of_modes": [0, 1, 5, 6, 6, 8, 12, 10, 9, 7, 5, 7, 9, 2, 6, 5, 1, 0]}, "mean_frequency_cm-1": 172, "mean_frequency_by_element_cm-1": {"Na": 157, "In": 128, "S": 202}, "debye_temperature_of_the_mean_frequency_K": 330, "widest_gap_cm-1": 0, "zero_point_energy_meV_per_atom": 32.0, "vibrational_free_energy_meV_per_atom": {"50 K": 31, "100 K": 28, "200 K": 9, "298 K": -21, "600 K": -155, "1000 K": -392}, "vibrational_entropy_J_per_K_mol_atoms": {"50 K": 3.6, "100 K": 11.4, "200 K": 24.4, "298 K": 33.5, "600 K": 50.3, "1000 K": 62.9}, "isochoric_heat_capacity_J_per_K_mol_atoms": {"50 K": 7.0, "100 K": 15.4, "200 K": 21.6, "298 K": 23.3, "600 K": 24.5, "1000 K": 24.8}, "isochoric_specific_heat_at_298_K_J_per_g_K": 0.652, "mean_on_site_force_constant_N_per_m": {"Na": 38, "In": 166, "S": 89}, "rms_displacement_along_one_axis_at_298_K_Å": {"Na": 0.165, "In": 0.121, "S": 0.131}, "rms_displacement_along_one_axis_at_0_K_Å": {"Na": 0.076, "In": 0.042, "S": 0.059}, "rms_displacement_by_axis_at_298_K_Å": {"Na": {"a": 0.172, "b": 0.163, "c": 0.161}, "In": {"a": 0.119, "b": 0.121, "c": 0.123}, "S": {"a": 0.134, "b": 0.129, "c": 0.131}}}, "structure": {"cell": {"a": 6.77, "b": 8.768, "c": 7.821, "beta": 91.11}, "sites": [["Na", "2a", 0, 0, 0], ["Na", "2e", 0.0261, 0.25, 0.4726], ["Na", "2e", 0.331, 0.25, 0.8393], ["Na", "4f", 0.3436, 0.5202, 0.335], ["In", "2e", 0.6391, 0.25, 0.1765], ["S", "2e", 0.2714, 0.25, 0.1788], ["S", "2e", 0.7596, 0.25, 0.8798], ["S", "4f", 0.233, 0.5187, 0.6716]], "relaxed_in": "r²SCAN", "starting_structure": "a calculated one from the Materials Project"}, "ground_state": {"method": "r²SCAN", "program": "dft", "energy_above_hull_meV_per_atom": 0, "magnetic_order": "none"}, "notes_on_the_results": {"notes": ["The zone's boundary is listed only where a wave doubles the cell. The softest mode there has 36% of its kinetic energy on S, 33% on Na and 31% on In, and moves the atoms mostly along b.", "The spectrum has no gap wider than 6 cm⁻¹."]}, "run_times": {"this_property": ["r²SCAN single point (20 atoms, 32 k-points): 25 s on 4 vCPUs (AMD EPYC).", "r²SCAN single point, 155 runs: from 6 s (20 atoms, 32 k-points) to 22 s (40 atoms, 16 k-points) on 16 vCPUs (AMD EPYC), summing to 40 min.", "r²SCAN DFPT permittivity and Born charges with their ground state (20 atoms, 36 k-points, further k-points of its own for the field's response): 39 s on 16 vCPUs (AMD EPYC).", "phonopy, phonon spectrum and thermal properties from given force constants (20 atoms): 4 s on 4 vCPUs (AMD EPYC).", "phonopy, phonon density of states from given force constants (20 atoms): 2 s on 4 vCPUs (AMD EPYC).", "phonopy, phonon dispersion from given force constants (20 atoms): 2 s on 4 vCPUs (AMD EPYC).", "Together these used 11 vCPU-hours."]}}